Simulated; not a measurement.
{"formula": "TiIr2", "space_group": "C2/m", "property": "Bader charges", "method": {"name": "r²SCAN, with Bader's analysis of the density", "program": "our DFT code", "known_error": "In our tests on over 100 crystals, our DFT code's and VASP's mean charges of an element differed by 0.01 e in the median, and by about 0.3 e at most, in perchlorates, where our DFT code's match a calculation with all the electrons."}, "notes": ["Sites are numbered by element in the order of the structure's list, and are given only where an element's atoms differ by 0.05 e or more.", "A Bader charge is not an oxidation state: in a salt it's usually smaller, and in an alloy it also counts how the atoms share the space.", "Our own script averages the atoms' charges, and gives any maximum of the density on a bond between two like atoms of a non-metal or metalloid to those atoms.", "Electrons between the atoms, as in an electride, count as an atom's unless the density has a maximum there.", "The values leave out spin–orbit coupling."], "caution": "The crystal's structure or ground state is in some doubt; see the notes after the results.", "values": {"mean_charges_e": {"Ti": 1.58, "Ir": -0.79}, "charges_of_unlike_sites_e": {"Ir1": -0.89, "Ir2": -0.54, "Ir3": -0.87}, "mean_basin_volumes_Å3": {"Ti": 8.6, "Ir": 17.5}}, "structure": {"cell": {"a": 8.587, "b": 3.896, "c": 5.409, "beta": 105.49}, "sites": [["Ti", "4i", 0.3505, 0, 0.1824], ["Ir", "2a", 0, 0, 0], ["Ir", "2c", 0, 0, 0.5], ["Ir", "4i", 0.3246, 0, 0.6719]], "relaxed_in": "r²SCAN", "starting_structure": "a calculated one from the Alexandria database"}, "ground_state": {"method": "r²SCAN", "program": "our DFT code", "energy_above_hull_meV_per_atom": 42, "magnetic_order": "none"}, "notes_on_the_results": {"notes": ["The remaining notes are on the crystal's structure and ground state.", "Another structure of this formula, one built by analogy with a form of TaIr₂, in space group Cmmm, lies 41 meV per atom below the crystal."]}, "run_times": {"this_property": ["Our DFT code, r²SCAN single point with Bader charges (6 atoms, 972 k-points): 39 s on 4 vCPUs (Intel Xeon)."]}}